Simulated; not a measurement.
{"material": "amorphous Ge₄₀Sb₂₁Te₃₉", "family": "selector and phase-change alloys", "design": {"base": "Ge", "second": "Te", "second_percent": 39, "third": "Sb", "third_percent": 21, "fourth": null, "fourth_percent": 0}, "nominal_atomic_percent": {"Ge": 40.0, "Sb": 21.0, "Te": 39.0}, "method": "A learned potential (a NEP) cooled 6 melts of about 100 atoms (starting temperature 1200 K) at 0.7 K/ps, under 0.3 GPa, and another, PET-MAD, annealed them. r²SCAN+rVV10 then relaxed each glass's atoms and volume at 0 K. The melts were cooled under a load, which was chosen to bring six trial glasses near their measured densities. So fast a quench leaves more disorder than a real glass has, and the composition may really crystallise or unmix. The cells were relaxed in r²SCAN+rVV10 at one k-point, without spin, first by VASP and then more tightly by our DFT code, which moved a cell's atoms by up to 0.99 Å. The density, the neighbours, the spectrum and HSE06's levels are our DFT code's, of the cells as it left them. The moduli, the formation energy and any dielectric constant are VASP's, of the cells as VASP had left them. A cell counts as relaxed if no force is over 0.15 eV/Å. A learned potential proposes how the ions follow a strain or a field, and directions in which it slides are pinned. That can leave one cell's modulus a fifth too high. The moduli are Voigt's averages, an upper bound. Neighbours are counted within 0.4 Å of the sum of their covalent radii but not across four-membered rings, and their means are over the atoms. The mean bond length averages each kind of bond's median. The formation energy is from the elements' crystals and molecules, whose runs had their own cutoff and k-meshes, with no correction. The electrons' responses are plain r²SCAN's. The spectrum is our DFT code's, of independent electrons on a 2×2×2 mesh, with the empty bands raised by HSE06's shift. Tauc's line is fitted where α is 100,000 to 400,000 per cm. The index is at 1550 nm, from that spectrum alone. The index leaves out the defects' absorption, below the Tauc gap or under 0.25 eV in r²SCAN. A nearly gapless cell's index can be a fifth from the others'. In plain r²SCAN the mean gap of the cells is 0.37 eV at Γ, but 0.17 eV on the spectrum's mesh, so a gap at Γ can overstate a cell's band gap.", "check_against_measurements": {"summary": "Against measurements on chalcogenide films and glasses, this method's mean error, and its root-mean-square error in a change, were: density 3% low and 4% (32 cases, and 1 with no value); Young's modulus 14% low and 20% (32 cases); index 7% high and 11% (18 cases); dielectric constant κ 4% high and 24% (8 cases, and 2 with no value); Tauc gap 22% low and 29% (27 cases). Over amorphous materials of all sorts, they were 1% high and 2% for 50 bond lengths, and 1% high and 13% for 53 coordination numbers. Between like materials the Tauc gap did no better than predicting no change. There were too few cases to judge dielectric constant κ. No formation energy or thermal conductivity was compared. The check didn't have our DFT code's relaxation, spectra and levels, so the errors with those are untested.", "properties": {"density": {"bar": "met", "least_change_taken_as_resolved": "10%"}, "Young's modulus": {"bar": "missed, with an error in a change of 20%, against a bar of 13% and 44% for predicting no change", "least_change_taken_as_resolved": "22%"}, "refractive index": {"bar": "missed, with an error in a change of 11%, against a bar of 3.5% and 22% for predicting no change", "least_change_taken_as_resolved": "13%"}, "mean bond length": {"bar": "missed, with an error in a change of 2.7% among films, against a bar of 2% and 22% for predicting no change", "least_change_taken_as_resolved": "4%"}, "mean coordination number": {"bar": "missed, with an error in a change of 13% (15% among films), against a bar of 10% and 69% for predicting no change", "least_change_taken_as_resolved": "17%"}}, "failed": {"Tauc gap, between like materials": "an error in a change of 29%, against a bar of 9% and 24% for predicting no change"}}, "density_g_per_cm3": {"mean": 5.618, "standard_error": 0.022, "cells": 6}, "youngs_modulus_gpa": null, "refractive_index": {"mean": 4.979, "standard_error": 0.12, "cells": 6}, "tauc_gap_ev": {"mean": 0.428, "standard_error": 0.04, "cells": 6}, "mean_coordination": {"mean": 3.11, "standard_error": 0.023, "cells": 6}, "mean_bond_length_angstrom": {"mean": 2.705, "standard_error": 0.009, "cells": 6}, "formation_energy_ev_per_atom": {"mean": 0.084, "standard_error": 0.002, "cells": 6}, "reuss_lower_bound_on_youngs_modulus_gpa": null, "neighbours": {"Ge": {"Ge": {"number": 1.458, "median_distance_angstrom": 2.493}, "Sb": {"number": 0.667, "median_distance_angstrom": 2.703}, "Te": {"number": 1.592, "median_distance_angstrom": 2.694}}, "Sb": {"Ge": {"number": 1.27, "median_distance_angstrom": 2.703}, "Sb": {"number": 0.667, "median_distance_angstrom": 2.921}, "Te": {"number": 1.333, "median_distance_angstrom": 2.89}}, "Te": {"Ge": {"number": 1.632, "median_distance_angstrom": 2.694}, "Sb": {"number": 0.718, "median_distance_angstrom": 2.89}, "Te": {"number": 0.051, "median_distance_angstrom": 2.974}}}, "spectrum": {"note": "Near and below the gap it includes the defect states that so fast a quench leaves. There one cell's transition can dominate, and so coarse a mesh can exaggerate it. Points that those lowest transitions dominate are left out.", "photon_energy_ev": [0.9, 1.4, 1.9, 2.4, 2.9, 3.4], "epsilon_2": [10.0, 15.013, 18.101, 19.007, 19.106, 17.646]}, "each_cells_hse06_gap_between_levels_at_gamma_ev": [0.613, 0.483, 0.606, 0.536, 0.513, 0.517], "hse06_shift_of_the_spectrum_ev": 0.233, "each_cells_refractive_index": [5.203, 4.732, 4.755, 4.733, 4.995, 5.439], "static_dielectric_constant": null, "notes_on_the_results": {"why_null": "Values of youngs_modulus_gpa and reuss_lower_bound_on_youngs_modulus_gpa that aren't known to be sound are left out.", "remarks": ["Cell 2 gave no response to a field. As VASP had left it, its gap in r²SCAN is under 0.25 eV, which is too narrow for a finite field.", "Cell 3 gave no response to a field. As VASP had left it, its gap in r²SCAN is under 0.25 eV on the spectrum's finer mesh, which is too narrow for a finite field, and its response is left out.", "Cell 4 gave no response to a field. As VASP had left it, its ε∞ was very uneven or far too large, as a level in the gap can make it, and is left out.", "HSE06's highest filled and lowest empty levels at Γ may be a defect's.", "HSE06's shift is how much further apart it puts the six levels on each side of the gap, on average, than r²SCAN does.", "Tauc's line is fitted to the cells' mean r²SCAN spectrum of independent electrons, raised by HSE06's shift, where α is 100,000 to 400,000 cm⁻¹.", "The cells that have a spectrum have a mean density of 5.618 g/cm³.", "These cells' mean spectrum absorbs at the index's wavelength (α is about 70,000 cm⁻¹), so that figure is the real part."]}, "run_times": ["melt and quench on a learned NEP in LAMMPS, and an anneal on PET-MAD-S 1.6, 6 runs (97 to 103 atoms): 1,094 to 1,208 s each on 4 vCPUs (AMD EPYC).", "r²SCAN+rVV10 relaxation in our DFT code, 6 runs (97 to 103 atoms): 65 to 132 s each on 8 vCPUs (AMD EPYC, Intel Xeon).", "r²SCAN optical spectrum and HSE06 levels in our DFT code, 6 runs (97 to 103 atoms): 113 to 281 s each on 16 vCPUs (AMD EPYC, Intel Xeon)."]}